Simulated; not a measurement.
{"material": "P2₁3 CoSi(100) on I4/mmm In(001)", "family": "joints between two conductors", "design": {"substrate": "In", "film": "CoSi", "fit": 1}, "method": "One abrupt interface between two stoichiometric slabs in vacuum, at 0 K, with the film strained to the substrate. Each crystal was relaxed beforehand in r²SCAN+rVV10 in VASP. The learned potential PET-MAD ranked its faces and endings, and with D3 chose the arrangement, and but for a ferromagnet set the film's thinning and inner displacements and each slab's far face, which DFT holds as they are. r²SCAN+rVV10 in our DFT code (PAW, 480 eV, dipole correction) relaxed up to 6 Å on each side of the interface, and the same atoms of each slab alone, for up to three pairs of endings. The values are those of the pair with the highest work of separation less what its two cuts cost in the potential.", "check_against_measurements": {"summary": "The works were compared with published values for 30 pairs. The 6 pairs of solid elements, whose values rest on estimated surface energies, were 0.27 J/m² off (root mean square), but the 24 of a metal on a carbide, nitride or boride, mostly measured as liquid drops and then raised by 28% (the median by which the solid metals' calculated surface energies exceed their liquids' measured surface tensions), were 1.3 J/m² too high on average, and their differences hardly beat predicting none (1.15 against 1.26 J/m²). The work functions of 41 faces, nearly all of elements, were 0.31 eV off, and 0.11 eV too low on average. Works between other compounds, and the distance, are unchecked. About a fifth of the library was added after this comparison: most of its magnets, ordered alloys and semimetals, every crystal of over 24 atoms, and those with Pr, Nd or a noble gas.", "properties": {"work of separation": {"bar": "missed, with an error in a change of 1.18 J/m², against a bar of 0.45 and 1.44 for predicting no change", "least_change_taken_as_resolved": "1.45 J/m²"}, "contact potential": {"bar": "missed, with an error in a change of 0.41 eV, against a bar of 0.30 and 0.82 for predicting no change", "least_change_taken_as_resolved": "0.45 eV"}}}, "warnings": ["Nothing tests whether the two crystals would react, or whether this interface could be grown. Other faces, endings or oxygen contents can give very different values."], "caution": "Some of these results are doubtful; see the notes after them.", "substrate": {"formula": "In", "space_group": "I4/mmm", "face": "(001)", "cells_in_the_ending": 1, "outer_planes_before_relaxing": "In, In at 2.4 Å", "bare_work_function_eV": 4.01}, "film": {"formula": "CoSi", "space_group": "P2_13", "face": "(100)", "cells_in_the_ending": 1, "outer_planes_before_relaxing": "CoSi, CoSi at 0.9 Å, CoSi at 2.2 Å", "bare_work_function_eV": 4.61}, "fit": "5 cells of CoSi(100) on 9 of In(001), with [02-1] along [100], in 98.4 Å² and 165 atoms; the film is strained by +1.4% and +1.4% in the plane and −0.7% along its normal", "values": {"work_of_separation_J_per_m2": 1.93, "shortest_distance_across_A": 2.6, "contact_potential_eV": 0.6}, "standard_errors": {}, "definitions": {"work_of_separation_J_per_m2": "The energy to part the interface into two relaxed slabs, with the film still strained.", "shortest_distance_across_A": "The shortest distance between an atom of the substrate and one of the film.", "contact_potential_eV": "The film's work function less the substrate's, on the bare faces that join."}, "search": ["the learned potential PET-MAD, with D3's dispersion, relaxed 32 placings, and has a work of separation of 2.08 J/m² for this one", "CoSi ends, before relaxing and in one cell of its face, in CoSi, CoSi at 0.9 Å, CoSi at 2.2 Å"], "other_endings": [], "bonding": "shortest distance across 2.60 Å (Co–In, the film's atom first); contacts within 1.17 times their covalent radii and 0.7 Å of both atoms' shortest: Co–In 15.2 per nm² at 2.60–2.78 Å, Si–In 11.2 per nm² at 2.79–2.95 Å", "structure": {"cell_A": [[9.921, 0.0, 0.0], [0.0, 9.921, 0.0], [0.0, 0.0, 38.4]], "symbols": "In In In In In In In In In In In In In In In In In In In In In In In In In In In In In In In In In In In In In In In In In In In In In Co Si Si Co Co Si Si Co Co Si Si Co Co Si Si Co Co Si Si Co Co Si Si Co Co Si Si Co Co Si Si Co Co Si Si Co Co Si Si Co Co Si Si Co Co Si Si Co Co Si Si Co Co Si Si Co Co Si Si Co Co Si Si Co Co Si Si Co Co Si Si Co Co Si Si Co Co Si Si Co Co Si Si Co Co Si Si Co Co Si Si Co Co Si Si Co Co Si Si Co Co Si Si Co Co Si Si Co Co Si Si Co Co Si Si Co Co Si Si Co", "substrate_atoms": 45, "positions_from_the_learned_potential_A": [[0.0, 9.92, 7.63], [1.65, 1.65, 9.99], [0.0, 0.0, 12.34], [2.15, 1.81, 14.66], [0.67, 0.18, 16.77], [0.0, 3.31, 7.63], [1.65, 4.96, 9.99], [0.0, 3.31, 12.34], [1.04, 4.95, 14.74], [8.96, 3.84, 16.87], [0.0, 6.61, 7.63], [1.65, 8.26, 9.99], [0.0, 6.61, 12.34], [2.08, 8.21, 14.73], [9.76, 6.9, 17.43], [3.31, 9.92, 7.63], [4.96, 1.65, 9.99], [3.31, 0.0, 12.34], [4.77, 2.28, 16.67], [3.63, 8.94, 17.47], [3.31, 3.31, 7.63], [4.96, 4.96, 9.99], [3.31, 3.31, 12.34], [4.64, 4.71, 14.63], [1.86, 2.98, 17.47], [3.31, 6.61, 7.63], [4.96, 8.26, 9.99], [3.31, 6.61, 12.34], [5.11, 9.83, 14.94], [2.95, 6.01, 16.82], [6.62, 9.92, 7.63], [8.27, 1.65, 9.99], [6.61, 0.0, 12.34], [8.23, 1.86, 14.63], [7.56, 0.94, 17.46], [6.62, 3.31, 7.63], [8.27, 4.96, 9.99], [6.61, 3.31, 12.34], [7.66, 5.61, 14.9], [5.95, 4.99, 17.47], [6.62, 6.61, 7.63], [8.27, 8.26, 9.99], [6.61, 6.61, 12.34], [8.82, 8.55, 14.79], [6.63, 7.98, 16.79], [7.17, 6.51, 30.71], [5.52, 4.79, 30.77], [8.21, 4.55, 30.15], [4.58, 6.74, 29.92], [6.42, 5.12, 28.65], [4.0, 4.92, 28.66], [5.37, 7.16, 27.86], [5.01, 3.01, 27.78], [7.15, 6.56, 26.53], [5.61, 4.8, 26.49], [8.22, 4.55, 25.69], [4.6, 6.7, 25.64], [6.44, 5.13, 24.38], [4.01, 4.91, 24.33], [5.37, 7.15, 23.53], [5.02, 3.01, 23.48], [7.15, 6.56, 22.24], [5.61, 4.79, 22.18], [8.24, 4.55, 21.37], [4.61, 6.7, 21.35], [6.44, 5.17, 20.1], [4.01, 4.92, 19.93], [5.44, 7.19, 19.25], [5.09, 2.99, 19.19], [9.15, 2.54, 30.71], [7.51, 0.82, 30.77], [0.27, 0.58, 30.15], [6.57, 2.77, 29.92], [8.4, 1.15, 28.65], [5.98, 0.95, 28.66], [7.36, 3.19, 27.86], [7.0, 8.97, 27.78], [9.14, 2.59, 26.53], [7.6, 0.83, 26.49], [0.28, 0.58, 25.69], [6.58, 2.73, 25.64], [8.42, 1.16, 24.38], [5.99, 0.95, 24.33], [7.35, 3.18, 23.53], [7.0, 8.96, 23.48], [9.14, 2.59, 22.24], [7.6, 0.82, 22.17], [0.3, 0.58, 21.36], [6.59, 2.73, 21.35], [8.42, 1.2, 20.09], [5.97, 0.95, 19.94], [7.45, 3.21, 19.27], [7.06, 8.93, 19.21], [3.2, 4.52, 30.71], [1.55, 2.8, 30.77], [4.24, 2.56, 30.15], [0.62, 4.76, 29.92], [2.45, 3.14, 28.65], [0.03, 2.93, 28.66], [1.4, 5.17, 27.86], [1.04, 1.03, 27.78], [3.18, 4.58, 26.53], [1.64, 2.81, 26.49], [4.25, 2.56, 25.69], [0.63, 4.71, 25.64], [2.47, 3.15, 24.38], [0.04, 2.93, 24.33], [1.4, 5.17, 23.53], [1.05, 1.03, 23.48], [3.18, 4.57, 22.24], [1.65, 2.81, 22.17], [4.27, 2.57, 21.35], [0.65, 4.71, 21.35], [2.48, 3.18, 20.09], [0.04, 2.93, 19.94], [1.49, 5.2, 19.25], [1.1, 1.0, 19.21], [5.18, 0.55, 30.71], [3.54, 8.75, 30.77], [6.22, 8.51, 30.15], [2.6, 0.79, 29.92], [4.44, 9.09, 28.65], [2.02, 8.88, 28.66], [3.39, 1.2, 27.86], [3.03, 6.98, 27.78], [5.17, 0.61, 26.53], [3.63, 8.77, 26.49], [6.23, 8.51, 25.69], [2.61, 0.74, 25.64], [4.46, 9.1, 24.38], [2.02, 8.88, 24.33], [3.38, 1.2, 23.52], [3.04, 6.98, 23.48], [5.17, 0.61, 22.24], [3.62, 8.76, 22.17], [6.25, 8.52, 21.36], [2.63, 0.75, 21.33], [4.45, 9.14, 20.08], [2.0, 8.89, 19.94], [3.49, 1.24, 19.22], [3.08, 6.95, 19.22], [1.22, 8.49, 30.71], [9.49, 6.77, 30.77], [2.25, 6.53, 30.15], [8.55, 8.73, 29.92], [0.47, 7.11, 28.65], [7.97, 6.9, 28.66], [9.34, 9.14, 27.86], [8.98, 5.0, 27.78], [1.2, 8.54, 26.53], [9.58, 6.78, 26.49], [2.27, 6.53, 25.69], [8.57, 8.68, 25.64], [0.49, 7.12, 24.38], [7.97, 6.9, 24.33], [9.34, 9.14, 23.53], [8.99, 4.99, 23.48], [1.2, 8.54, 22.24], [9.58, 6.78, 22.17], [2.28, 6.53, 21.37], [8.58, 8.68, 21.35], [0.48, 7.15, 20.09], [7.97, 6.91, 19.93], [9.41, 9.17, 19.24], [9.04, 4.97, 19.22]], "relaxed_positions_A": [[0.0, 9.92, 7.63], [1.65, 1.65, 9.99], [0.0, 0.0, 12.34], [2.35, 1.76, 14.74], [0.7, 0.23, 16.75], [0.0, 3.31, 7.63], [1.65, 4.96, 9.99], [0.0, 3.31, 12.34], [0.96, 4.94, 14.83], [8.94, 3.75, 16.88], [0.0, 6.61, 7.63], [1.65, 8.26, 9.99], [0.0, 6.61, 12.34], [2.17, 8.19, 14.74], [9.7, 6.89, 17.48], [3.31, 9.92, 7.63], [4.96, 1.65, 9.99], [3.31, 0.0, 12.34], [4.76, 2.33, 16.62], [3.57, 8.97, 17.52], [3.31, 3.31, 7.63], [4.96, 4.96, 9.99], [3.31, 3.31, 12.34], [4.66, 4.74, 14.63], [1.87, 3.03, 17.49], [3.31, 6.61, 7.63], [4.96, 8.26, 9.99], [3.31, 6.61, 12.34], [5.15, 9.75, 14.99], [2.94, 6.01, 16.82], [6.62, 9.92, 7.63], [8.27, 1.65, 9.99], [6.61, 0.0, 12.34], [8.19, 1.73, 14.67], [7.39, 1.02, 17.52], [6.62, 3.31, 7.63], [8.27, 4.96, 9.99], [6.61, 3.31, 12.34], [7.63, 5.66, 14.98], [5.87, 5.02, 17.52], [6.62, 6.61, 7.63], [8.27, 8.26, 9.99], [6.61, 6.61, 12.34], [8.92, 8.5, 14.88], [6.65, 7.99, 16.83], [7.16, 6.52, 30.74], [5.52, 4.8, 30.81], [8.2, 4.56, 30.19], [4.58, 6.75, 29.96], [6.41, 5.13, 28.68], [3.99, 4.93, 28.69], [5.37, 7.17, 27.89], [5.0, 3.03, 27.81], [7.15, 6.57, 26.57], [5.6, 4.81, 26.53], [8.21, 4.56, 25.73], [4.59, 6.71, 25.67], [6.43, 5.14, 24.41], [4.0, 4.93, 24.37], [5.36, 7.16, 23.56], [5.01, 3.01, 23.51], [7.15, 6.57, 22.25], [5.6, 4.81, 22.2], [8.24, 4.56, 21.4], [4.61, 6.72, 21.36], [6.45, 5.17, 20.11], [4.01, 4.92, 19.96], [5.45, 7.2, 19.28], [5.1, 2.98, 19.18], [9.15, 2.55, 30.74], [7.5, 0.83, 30.81], [0.26, 0.59, 30.19], [6.56, 2.78, 29.96], [8.4, 1.17, 28.68], [5.98, 0.96, 28.69], [7.35, 3.2, 27.89], [6.99, 8.98, 27.81], [9.13, 2.6, 26.57], [7.59, 0.84, 26.53], [0.28, 0.59, 25.73], [6.57, 2.74, 25.67], [8.42, 1.18, 24.41], [5.98, 0.96, 24.37], [7.35, 3.19, 23.56], [7.0, 8.97, 23.51], [9.14, 2.6, 22.25], [7.6, 0.84, 22.2], [0.3, 0.59, 21.37], [6.58, 2.75, 21.36], [8.42, 1.19, 20.1], [5.97, 0.95, 20.0], [7.47, 3.22, 19.3], [7.07, 8.95, 19.23], [3.19, 4.53, 30.74], [1.55, 2.81, 30.81], [4.23, 2.57, 30.19], [0.61, 4.77, 29.96], [2.44, 3.15, 28.68], [0.02, 2.94, 28.69], [1.4, 5.18, 27.89], [1.04, 1.04, 27.81], [3.18, 4.59, 26.57], [1.64, 2.83, 26.53], [4.24, 2.57, 25.73], [0.62, 4.72, 25.67], [2.46, 3.16, 24.41], [0.03, 2.94, 24.37], [1.39, 5.18, 23.56], [1.05, 1.03, 23.5], [3.18, 4.58, 22.25], [1.64, 2.82, 22.19], [4.27, 2.58, 21.38], [0.64, 4.73, 21.35], [2.49, 3.18, 20.09], [0.04, 2.92, 19.96], [1.5, 5.2, 19.26], [1.12, 0.99, 19.19], [5.18, 0.56, 30.74], [3.53, 8.77, 30.81], [6.22, 8.53, 30.19], [2.59, 0.8, 29.96], [4.43, 9.1, 28.68], [2.01, 8.89, 28.69], [3.38, 1.21, 27.89], [3.02, 6.99, 27.81], [5.16, 0.62, 26.57], [3.62, 8.78, 26.53], [6.23, 8.53, 25.73], [2.61, 0.76, 25.67], [4.45, 9.11, 24.41], [2.01, 8.89, 24.37], [3.37, 1.21, 23.56], [3.03, 6.98, 23.51], [5.16, 0.62, 22.25], [3.62, 8.77, 22.2], [6.25, 8.53, 21.39], [2.63, 0.77, 21.34], [4.46, 9.14, 20.1], [2.0, 8.88, 19.98], [3.5, 1.24, 19.24], [3.1, 6.95, 19.23], [1.21, 8.5, 30.74], [9.48, 6.78, 30.81], [2.25, 6.54, 30.19], [8.55, 8.74, 29.96], [0.46, 7.12, 28.68], [7.96, 6.91, 28.69], [9.33, 9.15, 27.89], [8.97, 5.01, 27.81], [1.19, 8.56, 26.57], [9.57, 6.79, 26.53], [2.26, 6.54, 25.73], [8.56, 8.69, 25.67], [0.48, 7.13, 24.41], [7.97, 6.91, 24.37], [9.33, 9.14, 23.56], [8.98, 5.0, 23.51], [1.2, 8.55, 22.25], [9.57, 6.79, 22.2], [2.28, 6.54, 21.39], [8.58, 8.7, 21.35], [0.48, 7.15, 20.09], [7.96, 6.91, 19.95], [9.42, 9.17, 19.24], [9.04, 4.96, 19.22]], "largest_force_eV_per_A": 0.033}, "notes_on_the_results": {"warnings": ["The interface has rearranged, moving an atom of In in In by 2.0 Å. The work includes that, and another search could end elsewhere."]}, "run_times": ["structure search with the learned potential PET-MAD and D3 (165 atoms): 260 s on 16 vCPUs (AMD EPYC).", "r²SCAN+rVV10 relaxation of a slab in our DFT code, 3 runs (45 to 165 atoms): 31 to 888 s each on 16 vCPUs (AMD EPYC, Intel Xeon).", "r²SCAN+rVV10 single point of a slab in our DFT code, 3 runs (45 to 165 atoms): 17 to 683 s each on 16 vCPUs (AMD EPYC)."]}